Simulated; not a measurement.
{"formula": "K2PuHfTe4", "space_group": "P2/m", "property": "relaxed structure and formation energy", "method": {"name": "r²SCAN+rVV10", "program": "dft", "known_error": "On compounds of Pa to Cm in our tests, with or without rVV10, it missed over 50 measured formation enthalpies by 0.07 to 0.08 eV per atom and 147 volumes by 2.2% on average."}, "notes": ["A learned potential took the relaxation's first steps, and DFT finished it. No distortion of lower symmetry was looked for, except any that an order of spins or orbitals brings, so the crystal may be unstable against one.", "The values with spin–orbit coupling rest on a further run, with no atom moved and the spins started along c. All the others leave it out. With Pa to Cm we haven't tested the coupling's effect on the formation energy against measurement, and it can differ much between functionals and between programs.", "The hull is built from a list of measured and predicted phases of these elements, in the same method. Most of those were relaxed by a learned potential and then loosely by DFT, which in a few left the potential's cell as it was.", "In our tests the cohesive energies of 22 transition metals missed by 0.4 eV per atom on average, and a compound carries its elements' errors in proportion.", "In our tests the cohesive energies of Th to Cm missed by up to 1 eV per atom.", "The density takes Pu's mass number as 244.", "The states at the Fermi level are averaged over about 0.1 eV.", "A label such as K1 counts that element's sites, in the structure's order.", "Our list of phases has no other structure of this formula, so none was compared.", "A partly filled 5f shell has several states in r²SCAN, and a calculation can end in one that is up to 0.1 eV per atom above the lowest, with another gap and another ranking of the magnetic orders. In our tests, r²SCAN's volumes for metals with moments on plutonium ran from 6% too small to 10% too large.", "The moments on plutonium are the spins alone, without the orbital moment, which opposes the spin and is usually as large or larger. The real moments on plutonium, and their order, may be quite different, and in many such metals they vanish. With five 5f electrons plutonium's real moment is about 1 μB at most, and with six it is zero, so a larger spin here doesn't mean a larger real moment.", "Plutonium has no stable isotope, so this crystal is radioactive.", "DFT can miss strong correlation in the 5f bands of plutonium, so the real states at the Fermi level may be quite different.", "r²SCAN+rVV10 can give a metal moments that are too large, or that the real one lacks, and can choose the wrong order."], "values": {"formation_energy_eV_per_atom": -1.247, "energy_above_hull_meV_per_atom": 25, "cohesive_energy_eV_per_atom": 4.03, "band_gap_eV": 0.0, "states_at_fermi_level_per_eV_per_atom": 0.47, "unenhanced_sommerfeld_coefficient_mJ_per_K2_per_mol_of_atoms": 1.11, "density_g_per_cm3": 6.24, "volume_Å3_per_atom": 33.65, "magnetic_order": "ferromagnetic", "kind_of_order_is_decided_in_this_method": true, "net_moment_μB_per_formula_unit": 5.99, "formation_energy_with_spin_orbit_eV_per_atom": -1.226, "band_gap_with_spin_orbit_eV": 0.0, "states_at_fermi_level_with_spin_orbit_per_eV_per_atom": 0.54, "dimensions_of_bonding": 3, "is_polar": false, "nearest_neighbours_Å": {"Hf–Te": 2.94, "Pu–Te": 3.13, "K–Te": 3.38}, "neighbours": {"K1": "6 Te at 3.55 Å [KTe₆ octahedron, angles 75 to 105°]", "K2": "6 Te at 3.38 Å [KTe₆ octahedron, angles 75 to 105°]", "Pu": "6 Te (4 at 3.13 and 2 at 3.14 Å) [PuTe₆ octahedron, angles 85 to 95°]", "Hf": "6 Te (2 at 2.94 and 4 at 2.96 Å) [HfTe₆ octahedron, angles 86 to 94°]", "Te1": "1 Hf at 2.94 Å, 2 Pu at 3.13 Å and 3 K (2 at 3.38 and 1 at 3.55 Å)", "Te2": "2 Hf at 2.96 Å, 1 Pu at 3.14 Å and 3 K (1 at 3.38 and 2 at 3.55 Å)"}, "lowest_mixture_of_other_formulas": [{"formula": "KPuTe2", "space_group": "R-3m", "share_of_atoms": 0.5, "formation_energy_eV_per_atom": -1.457, "structure_is_from": "Alexandria"}, {"formula": "K2HfTe3", "space_group": "C2/m", "share_of_atoms": 0.333, "formation_energy_eV_per_atom": -1.176, "structure_is_from": "OQMD"}, {"formula": "KHf2Te4", "space_group": "C2/m", "share_of_atoms": 0.097, "formation_energy_eV_per_atom": -1.054, "structure_is_by_analogy": true}, {"formula": "Hf3Te2", "space_group": "I4/mmm", "share_of_atoms": 0.069, "formation_energy_eV_per_atom": -0.709, "structure_is_from": "the Materials Project"}], "energy_above_that_mixture_meV_per_atom": 25}, "structure": {"cell": {"a": 7.604, "b": 4.337, "c": 8.525, "beta": 106.76}, "sites": [["K", "1a", 0, 0, 0], ["K", "1e", 0.5, 0.5, 0], ["Pu", "1f", 0, 0.5, 0.5], ["Hf", "1g", 0.5, 0, 0.5], ["Te", "2m", 0.2585, 0, 0.7138], ["Te", "2n", 0.2839, 0.5, 0.2959]], "relaxed_in": "r²SCAN+rVV10", "before_relaxation": {"source": "a calculated one from the Alexandria database", "space_group": "P2/m", "cell": {"a": 7.641, "b": 4.357, "c": 8.635, "beta": 106.68}, "sites": [["K", "1a", 0, 0, 0], ["K", "1e", 0.5, 0.5, 0], ["Pu", "1f", 0, 0.5, 0.5], ["Hf", "1g", 0.5, 0, 0.5], ["Te", "2m", 0.256, 0, 0.7086], ["Te", "2n", 0.2841, 0.5, 0.2989]]}}, "notes_on_the_results": {"notes": ["Through its 6 Te, Pu shares edges with 2 Pu and 4 Hf. Through its 6 Te, Hf shares edges with 4 Pu and 2 Hf. That count leaves out K.", "The formation energy is relative to bcc K, distorted δ-Pu (not its usual form, antiferromagnetic in r²SCAN+rVV10, unlike the real metal), hcp Hf and trigonal Te."]}, "run_times": {"relaxation_and_ground_state": ["The learned potential PET-OMat, first guess at the structure, which DFT may not use (8 atoms): 8 s on 4 vCPUs (AMD EPYC).", "r²SCAN+rVV10 single point (8 atoms, 36 k-points, spin-polarised): 55 s on 4 vCPUs (AMD EPYC).", "r²SCAN+rVV10 single point, 13 runs (spin-polarised): from 40 s (8 atoms, 140 k-points, light settings) to 9.0 min (16 atoms, 64 k-points, light settings) on 16 vCPUs, summing to 38 min.", "r²SCAN+rVV10 single point (16 atoms, 168 k-points, spin-polarised): 7.8 min on 32 vCPUs (AMD EPYC).", "r²SCAN+rVV10 relaxation, 3 runs (8 atoms, spin-polarised): from 5.8 min (144 k-points, 7 steps) to 6.8 min (336 k-points, 5 steps) on 16 vCPUs (Intel Xeon), summing to 19 min.", "r²SCAN+rVV10 relaxation (16 atoms, 70 k-points, spin-polarised, 3 steps): 19 min on 32 vCPUs (AMD EPYC).", "r²SCAN+rVV10 relaxation, with its SCF unconverged (16 atoms, 70 k-points, spin-polarised): 7.1 min on 16 vCPUs (Intel Xeon).", "r²SCAN+rVV10 single point, with its SCF unconverged (16 atoms, 168 k-points, spin-polarised): 6.4 min on 16 vCPUs (AMD EPYC).", "r²SCAN+rVV10 single point with band energies, 2 runs (8 atoms, 336 k-points, spin-polarised): 66 s (bands at 25 k-points) and 2.5 min (bands at 251 k-points) on 16 vCPUs.", "r²SCAN+rVV10 single point with density of states (8 atoms, 72 k-points, 576-point k-mesh for the density of states, spin-polarised): 81 s on 16 vCPUs (Intel Xeon).", "r²SCAN+rVV10+SOC single point with density of states (8 atoms, 72 k-points, 576-point k-mesh for the density of states): 5.0 min on 16 vCPUs (AMD EPYC).", "Together these used 36 vCPU-hours."]}}